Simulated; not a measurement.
{"material": "ScNi₂Ga on Si(110)", "family": "metallic compounds on silicon and germanium", "design": {"semiconductor": "Si", "face": "(110)", "contact": "ScNi2Ga"}, "name": "ScNi₂Ga on Si(110)", "semiconductor": "Si", "semiconductor_face": "(110)", "contact": "ScNi2Ga", "contact_structure": "relaxed from COD 1523490", "contact_space_group": "Fm-3m", "spin": "none, so any magnetic order is left out", "terminating_element": null, "segregated_element": null, "method": "Periodic cells of alternating semiconductor and contact, each with two interfaces and its own orientation of the contact, which takes the strain. The learned potential PET-MAD chose each cell's endings and arrangement. Our DFT code then relaxed all but the semiconductor's middle in r²SCAN (PAW, 480 eV). A barrier joins r²SCAN's Fermi level to the bulk's HSE06 band edges through the electrostatic potential in that middle, with spin–orbit coupling in the valence edge. It and the interface energy are means of the cell's two interfaces. The interface energy is against the bulk semiconductor and the strained contact, whose strain energy is the learned potential's, at the chemical potentials given, which are in the middle of any range that is left free, and against the pure element for any added atoms. That with no reservoir has each cell at the potentials that favour it least, of those that the two crystals allow. A relaxation has settled once its forces are under 0.12 eV/Å and the next step promises under 0.03 eV, or once they are under 0.35 eV/Å and two steps have gained under 0.03 eV.", "check_against_measurements": {"summary": "This method failed its comparison with measurements on such contacts. Against published barriers of 12 compound contacts on Si and Ge, half of them sputtered nitrides and most with one reading, it was 0.30 eV off (root mean square). The difference between two contacts was 0.36 eV off, which is worse than the 0.26 eV of predicting none, and had the right sign in only 7 of 18 pairs that differ by 0.2 eV or more. Three of the nitrides, including the worst miss, had an amorphous layer at the interface, which the calculation lacks, but it fails without them too. SiGe and interface energies are unchecked. So these values are this method's, and aren't known to be a real contact's.", "properties": {}}, "notes": ["every interface is clean and at 0 K; the search lets the outer 3 to 4 Å of each crystal mix, which for a reactive metal can take up most or all of the contact, as that may be only 11 Å thick", "the search is short and can miss the lowest arrangement, and the barriers have no image lowering or band bending", "the k-mesh is shifted to leave out the zone's centre, so states at a band's very edge aren't sampled; a negative barrier means that the Fermi level lies in the band, and its size is rough", "VASP supplied the band edges' small steps from the k-mesh to the true extrema, and the spin–orbit shift"], "caution": "Some of these results are doubtful; see the notes after them.", "electron_barrier_eV": 0.36, "hole_barrier_eV": 0.76, "hse06_band_gap_eV": 1.12, "interface_energy_J_per_m2": -0.07, "interface_energy_with_no_reservoir_J_per_m2": 0.56, "values_are": "means over the cells", "cells_without_a_result": 0, "barrier_standard_error_eV": 0.11, "barrier_standard_error_is": "from the difference between a cell's two interfaces", "chemical_potentials_against_the_elements_eV": {"Si": 0.0, "Sc": -0.76, "Ni": -0.38, "Ga": -0.76}, "cells": [{"contact_face": "(100)", "contact_strains_percent": [1.6, -4.2], "area_angstrom2": 104.6, "formula": "Ga24Ni59Sc27Si140", "electron_barrier_eV": 0.29, "hole_barrier_eV": 0.83, "interface_energy_J_per_m2": -0.06, "rough_electron_barriers_at_the_semiconductors_upper_and_lower_faces_from_the_field_in_its_middle_eV": [0.46, 0.11], "k_mesh": [4, 2, 1], "largest_force_eV_per_angstrom": 0.079, "relaxation_settled": true, "thickest_mixed_layer_angstrom": 1.9, "contact_atoms": 110, "contact_atoms_over_3.6_angstrom_from_the_semiconductors": 63, "structure_from_the_learned_potential": {"lattice_angstrom": [[-7.693, 5.44, 0.0], [-3.846, -10.879, 0.0], [-2.91, -0.934, 40.389]], "species": ["Ni", "Ni", "Ni", "Ni", "Ni", "Ni", "Ni", "Ni", "Ni", "Ni", "Ni", "Ni", "Ga", "Ga", "Ga", "Ga", "Sc", "Ga", "Sc", "Ga", "Sc", "Sc", "Sc", "Sc", "Ni", "Ni", "Ni", "Ni", "Ni", "Ni", "Ni", "Ni", "Ni", "Si", "Si", "Si", "Si", "Si", "Si", "Si", "Si", "Si", "Si", "Ni", "Sc", "Sc", "Si", "Si", "Si", "Si", "Si", "Si", "Si", "Si", "Si", "Si", "Si", "Si", "Si", "Si", "Si", "Si", "Si", "Si", "Si", "Si", "Si", "Si", "Si", "Si", "Si", "Si", "Si", "Si", "Si", "Si", "Si", "Si", "Si", "Si", "Si", "Si", "Si", "Si", "Si", "Si", "Si", "Si", "Si", "Si", "Si", "Si", "Si", "Si", "Si", "Si", "Si", "Si", "Si", "Si", "Si", "Si", "Si", "Si", "Si", "Si", "Si", "Si", "Si", "Si", "Si", "Si", "Si", "Si", "Si", "Si", "Si", "Si", "Si", "Si", "Si", "Si", "Si", "Si", "Si", "Si", "Si", "Si", "Si", "Si", "Si", "Si", "Si", "Si", "Si", "Si", "Si", "Si", "Si", "Si", "Si", "Si", "Si", "Si", "Si", "Si", "Si", "Si", "Si", "Si", "Si", "Si", "Si", "Si", "Si", "Si", "Si", "Si", "Si", "Si", "Si", "Si", "Si", "Si", "Si", "Si", "Sc", "Ni", "Ni", "Si", "Si", "Ni", "Si", "Si", "Si", "Si", "Si", "Si", "Si", "Si", "Ni", "Ni", "Ni", "Ni", "Ni", "Ni", "Ni", "Ni", "Ni", "Ni", "Sc", "Sc", "Sc", "Sc", "Sc", "Sc", "Ga", "Ga", "Ga", "Ga", "Ga", "Ga", "Ni", "Ni", "Ni", "Ni", "Ni", "Ni", "Ni", "Ni", "Ni", "Ni", "Ni", "Ni", "Ga", "Ga", "Ga", "Ga", "Ga", "Ga", "Sc", "Sc", "Sc", "Sc", "Sc", "Sc", "Ni", "Ni", "Ni", "Ni", "Ni", "Ni", "Ni", "Ni", "Ni", "Ni", "Ni", "Ni", "Ga", "Ga", "Ga", "Ga", "Ga", "Ga", "Sc", "Sc", "Sc", "Sc", "Sc", "Sc"], "cartesian_positions_angstrom": [[-6.67, 1.714, -16.141], [-7.722, -1.074, -16.189], [-1.97, -2.803, -16.114], [-0.851, -0.254, -16.151], [-6.77, -7.386, -16.134], [-2.82, -5.467, -16.075], [-8.748, -3.553, -16.149], [-4.747, -1.875, -16.016], [-9.706, -6.535, -16.034], [-3.657, -8.071, -16.016], [-5.022, -4.312, -15.7], [-4.184, 0.721, -15.829], [-8.564, 0.821, -14.96], [-6.68, -2.863, -14.817], [-10.549, -4.576, -14.811], [-2.913, -0.972, -14.724], [-5.698, -9.274, -14.725], [-4.847, -6.449, -14.672], [-7.68, -5.42, -14.71], [-4.765, 2.687, -14.579], [-7.775, 3.446, -14.236], [-5.955, -0.192, -14.158], [-9.49, -1.707, -14.072], [-3.347, -3.649, -13.791], [-5.676, -4.682, -13.112], [-6.679, -7.371, -13.082], [-3.964, -8.091, -13.002], [-3.918, 0.968, -12.96], [-3.823, -10.462, -12.727], [-7.984, 0.896, -12.743], [-7.615, -3.216, -12.644], [-9.419, -6.675, -12.684], [-2.015, -0.871, -12.516], [-4.038, -5.955, -12.215], [-6.028, 1.924, -12.198], [-9.653, -3.952, -12.155], [-5.725, -9.375, -12.036], [-7.534, -5.496, -11.972], [-7.776, -1.148, -11.824], [-4.095, -1.016, -11.778], [-5.602, -2.855, -11.717], [-1.556, -2.95, -11.671], [-7.492, 4.086, -11.43], [-2.06, -5.352, -11.307], [-7.779, -7.978, -10.7], [-3.813, -8.029, -10.404], [-3.808, -5.324, -9.716], [-5.902, 1.309, -9.7], [-7.781, -0.108, -9.668], [-3.987, -0.09, -9.595], [-5.642, -3.876, -9.581], [-1.842, -3.94, -9.53], [-9.542, -4.178, -9.6], [-1.948, 1.108, -9.584], [-7.51, -5.291, -9.587], [-7.606, 5.323, -9.456], [-5.77, 2.697, -7.759], [-5.742, -8.188, -7.773], [-3.829, -6.755, -7.775], [-7.663, -6.816, -7.765], [-9.62, -2.714, -7.735], [-7.706, -1.366, -7.689], [-3.856, -1.327, -7.615], [-1.931, -2.67, -7.595], [-5.755, -2.664, -7.617], [-7.671, 4.047, -7.55], [-5.777, -4.092, -5.766], [-5.754, 1.371, -5.789], [-1.933, -4.101, -5.748], [-5.743, -9.499, -5.782], [-9.615, -4.071, -5.79], [-3.827, 0.043, -5.735], [-7.697, -5.453, -5.8], [0.016, 0.024, -5.717], [-3.859, -5.45, -5.785], [-7.69, 0.007, -5.777], [-3.846, -1.36, -3.846], [-7.693, -6.8, -3.846], [-7.693, 4.08, -3.846], [-3.846, -6.8, -3.846], [-7.693, -1.36, -3.846], [-5.77, -8.159, -3.846], [-5.77, -2.72, -3.846], [-9.616, -2.72, -3.846], [-1.923, -2.72, -3.846], [-5.77, 2.72, -3.846], [-5.77, -9.519, -1.923], [-5.77, -4.08, -1.923], [-9.616, -4.08, -1.923], [-1.923, -4.08, -1.923], [-5.77, 1.36, -1.923], [-3.846, -5.44, -1.923], [-3.846, 0.0, -1.923], [-7.693, 0.0, -1.923], [0.0, 0.0, -1.923], [-7.693, -5.44, -1.923], [-3.846, -6.8, 0.0], [-3.846, -1.36, 0.0], [-7.693, -1.36, 0.0], [-7.693, 4.08, 0.0], [-7.693, -6.8, 0.0], [-1.923, -2.72, 0.0], [-5.77, -8.159, 0.0], [-5.77, 2.72, 0.0], [-9.616, -2.72, 0.0], [-5.77, -2.72, 0.0], [-1.923, -4.08, 1.923], [-5.77, -9.519, 1.923], [-5.77, 1.36, 1.923], [-9.616, -4.08, 1.923], [-5.77, -4.08, 1.923], [0.0, 0.0, 1.923], [-3.846, -5.44, 1.923], [-7.693, -5.44, 1.923], [-7.693, 0.0, 1.923], [-3.846, 0.0, 1.923], [-7.693, 4.08, 3.846], [-3.846, -6.8, 3.846], [-7.693, -6.8, 3.846], [-7.693, -1.36, 3.846], [-3.846, -1.36, 3.846], [-9.616, -2.72, 3.846], [-1.923, -2.72, 3.846], [-5.77, -2.72, 3.846], [-5.77, 2.72, 3.846], [-5.77, -8.159, 3.846], [-9.623, -4.076, 5.783], [-1.922, -4.089, 5.762], [-5.761, -4.09, 5.762], [-5.774, 1.348, 5.744], [-5.774, -9.513, 5.789], [-7.697, -0.01, 5.767], [-0.003, 0.004, 5.764], [-3.847, 0.002, 5.775], [-7.695, -5.436, 5.774], [-3.846, -5.456, 5.791], [-7.693, -1.393, 7.672], [-7.681, 4.075, 7.68], [-1.919, -2.721, 7.672], [-3.83, -1.382, 7.685], [-5.766, -2.737, 7.683], [-5.76, 2.696, 7.659], [-5.79, -8.146, 7.726], [-9.631, -2.714, 7.717], [-7.715, -6.789, 7.705], [-3.865, -6.788, 7.753], [-3.83, -10.788, 9.552], [-1.938, -4.135, 9.543], [-7.718, -0.004, 9.553], [-5.74, 1.241, 9.502], [-5.824, -4.088, 9.608], [-7.729, -5.425, 9.638], [-5.777, -9.512, 9.665], [-3.794, -0.076, 9.65], [-9.606, -4.003, 9.697], [-3.896, -5.446, 9.713], [-7.561, 3.967, 11.224], [-5.692, 2.629, 11.338], [-5.942, -2.586, 11.416], [-3.785, -1.645, 11.455], [-7.659, -6.888, 11.473], [-1.708, -2.95, 11.551], [-7.799, -1.057, 11.645], [-9.629, -2.641, 11.659], [-5.764, -8.225, 11.678], [-3.886, -6.728, 11.724], [-1.842, -0.092, 12.603], [-8.45, 0.886, 13.068], [-7.839, 3.308, 13.389], [-6.271, 1.528, 13.3], [-6.127, -2.967, 13.681], [-6.565, -0.692, 13.741], [-7.411, -6.482, 13.756], [-9.77, -3.574, 13.85], [-4.021, -5.588, 13.864], [-4.191, -1.248, 13.837], [-6.585, -8.909, 14.028], [-2.069, -2.884, 14.127], [-8.717, -0.976, 14.249], [-10.867, -5.766, 14.335], [-5.567, 3.284, 14.56], [-4.342, -9.33, 14.617], [-4.56, 0.804, 14.575], [-4.147, -3.398, 14.682], [-6.155, -4.888, 14.702], [-5.396, -7.176, 14.75], [-8.719, -5.274, 15.095], [-7.924, -2.863, 15.148], [-2.906, -7.32, 15.178], [-2.222, -4.84, 15.214], [-7.53, 1.644, 16.001], [-2.157, -0.26, 15.885], [-5.727, -1.816, 16.345], [-7.588, -7.444, 16.426], [-4.153, -5.504, 16.692], [-9.895, -3.825, 16.822], [-6.599, 4.296, 16.766], [-2.938, -2.918, 16.781], [-8.753, -1.068, 16.811], [-4.834, -8.293, 16.827], [-6.949, -4.574, 16.883], [-4.798, 0.796, 16.898], [-0.963, -2.033, 17.964], [-1.662, -4.542, 17.956], [-4.466, -10.477, 17.759], [-7.663, -2.719, 18.171], [-6.777, -0.037, 18.12], [-3.753, -1.027, 18.138], [-4.954, -3.597, 18.205], [-8.62, -5.667, 18.23], [-5.772, 2.573, 18.206], [-2.868, 1.564, 18.184], [-2.931, -7.258, 18.259], [-5.867, -6.537, 18.298], [-9.548, -3.703, 19.73], [-7.719, -7.438, 19.68], [-1.974, -0.176, 19.774], [-7.685, 1.744, 19.656], [-5.8, -1.862, 19.666], [-3.931, -5.542, 19.716], [-2.855, -2.895, 19.648], [-8.704, -0.939, 19.721], [-6.761, -4.624, 19.749], [-4.749, -8.399, 19.667], [-6.857, 4.5, 19.614], [-4.802, 0.77, 19.747], [-0.979, -1.967, 21.217], [-6.751, -0.089, 21.139], [-4.829, -3.653, 21.206], [-2.869, -7.426, 21.244], [-8.758, -5.631, 21.092], [-2.886, 1.753, 21.232], [-7.685, -2.756, 21.248], [-5.837, -6.531, 21.192], [-3.804, -10.084, 21.342], [-5.808, 2.647, 21.224], [-3.848, -1.065, 21.246], [-1.92, -4.631, 21.289], [-6.834, 4.378, 22.751], [-4.751, 0.833, 22.736], [-2.89, -2.883, 22.754], [-8.706, -1.07, 22.81], [-6.678, -4.599, 22.684], [-4.846, -8.222, 22.722], [-3.881, -5.55, 22.662], [-9.51, -3.87, 22.778], [-7.764, -7.254, 22.816], [-1.945, -0.108, 22.748], [-7.673, 1.636, 22.767], [-5.822, -1.82, 22.792]]}, "structure_relaxed_in_r2scan": {"lattice_angstrom": [[-7.693, 5.44, 0.0], [-3.846, -10.879, 0.0], [-2.83, -0.919, 40.427]], "species": ["Ni", "Ni", "Ni", "Ni", "Ni", "Ni", "Ni", "Ni", "Ni", "Ni", "Ni", "Ni", "Ga", "Ga", "Ga", "Ga", "Sc", "Ga", "Sc", "Ga", "Sc", "Sc", "Sc", "Sc", "Ni", "Ni", "Ni", "Ni", "Ni", "Ni", "Ni", "Ni", "Ni", "Si", "Si", "Si", "Si", "Si", "Si", "Si", "Si", "Si", "Si", "Ni", "Sc", "Sc", "Si", "Si", "Si", "Si", "Si", "Si", "Si", "Si", "Si", "Si", "Si", "Si", "Si", "Si", "Si", "Si", "Si", "Si", "Si", "Si", "Si", "Si", "Si", "Si", "Si", "Si", "Si", "Si", "Si", "Si", "Si", "Si", "Si", "Si", "Si", "Si", "Si", "Si", "Si", "Si", "Si", "Si", "Si", "Si", "Si", "Si", "Si", "Si", "Si", "Si", "Si", "Si", "Si", "Si", "Si", "Si", "Si", "Si", "Si", "Si", "Si", "Si", "Si", "Si", "Si", "Si", "Si", "Si", "Si", "Si", "Si", "Si", "Si", "Si", "Si", "Si", "Si", "Si", "Si", "Si", "Si", "Si", "Si", "Si", "Si", "Si", "Si", "Si", "Si", "Si", "Si", "Si", "Si", "Si", "Si", "Si", "Si", "Si", "Si", "Si", "Si", "Si", "Si", "Si", "Si", "Si", "Si", "Si", "Si", "Si", "Si", "Si", "Si", "Si", "Si", "Si", "Si", "Si", "Si", "Si", "Sc", "Ni", "Ni", "Si", "Si", "Ni", "Si", "Si", "Si", "Si", "Si", "Si", "Si", "Si", "Ni", "Ni", "Ni", "Ni", "Ni", "Ni", "Ni", "Ni", "Ni", "Ni", "Sc", "Sc", "Sc", "Sc", "Sc", "Sc", "Ga", "Ga", "Ga", "Ga", "Ga", "Ga", "Ni", "Ni", "Ni", "Ni", "Ni", "Ni", "Ni", "Ni", "Ni", "Ni", "Ni", "Ni", "Ga", "Ga", "Ga", "Ga", "Ga", "Ga", "Sc", "Sc", "Sc", "Sc", "Sc", "Sc", "Ni", "Ni", "Ni", "Ni", "Ni", "Ni", "Ni", "Ni", "Ni", "Ni", "Ni", "Ni", "Ga", "Ga", "Ga", "Ga", "Ga", "Ga", "Sc", "Sc", "Sc", "Sc", "Sc", "Sc"], "cartesian_positions_angstrom": [[-6.749, 1.705, -16.198], [-7.764, -1.076, -16.248], [-2.16, -2.878, -16.072], [-0.828, -0.504, -16.016], [-6.937, -7.458, -16.163], [-2.843, -5.472, -16.088], [-8.756, -3.486, -16.149], [-4.8, -1.813, -16.042], [-9.819, -6.643, -16.054], [-3.37, -7.913, -15.79], [-4.844, -4.205, -15.607], [-4.17, 0.776, -15.924], [-8.615, 0.799, -14.996], [-6.669, -2.871, -14.839], [-10.546, -4.632, -14.831], [-2.967, -0.934, -14.721], [-5.628, -9.258, -14.861], [-4.913, -6.435, -14.691], [-7.71, -5.42, -14.793], [-4.832, 2.648, -14.579], [-7.806, 3.362, -14.15], [-6.006, -0.192, -14.195], [-9.403, -1.688, -13.97], [-3.266, -3.558, -13.619], [-5.631, -4.69, -13.12], [-6.737, -7.397, -13.131], [-3.987, -8.057, -13.0], [-3.918, 0.972, -12.992], [-3.828, -10.457, -12.755], [-8.018, 0.862, -12.77], [-7.596, -3.246, -12.676], [-9.393, -6.666, -12.703], [-2.004, -0.895, -12.513], [-4.021, -5.957, -12.191], [-6.043, 1.891, -12.232], [-9.625, -4.013, -12.217], [-5.727, -9.372, -12.101], [-7.503, -5.499, -12.012], [-7.697, -1.174, -11.812], [-4.106, -1.011, -11.824], [-5.615, -2.842, -11.708], [-1.419, -2.942, -11.632], [-7.437, 4.124, -11.412], [-2.026, -5.402, -11.227], [-7.827, -7.981, -10.749], [-3.758, -8.058, -10.421], [-3.816, -5.36, -9.724], [-5.92, 1.302, -9.722], [-7.779, -0.132, -9.67], [-3.98, -0.114, -9.637], [-5.614, -3.874, -9.575], [-1.829, -3.922, -9.542], [-9.504, -4.181, -9.621], [-1.95, 1.118, -9.637], [-7.479, -5.307, -9.612], [-7.599, 5.34, -9.449], [-5.77, 2.692, -7.779], [-5.756, -8.195, -7.787], [-3.845, -6.767, -7.768], [-7.662, -6.81, -7.762], [-9.621, -2.717, -7.745], [-7.71, -1.364, -7.684], [-3.861, -1.32, -7.625], [-1.939, -2.678, -7.594], [-5.757, -2.669, -7.608], [-7.673, 4.045, -7.552], [-5.779, -4.095, -5.759], [-5.754, 1.379, -5.796], [-1.93, -4.101, -5.745], [-5.752, -9.494, -5.788], [-9.62, -4.067, -5.795], [-3.829, 0.042, -5.739], [-7.703, -5.453, -5.798], [0.01, 0.024, -5.718], [-3.857, -5.453, -5.786], [-7.685, 0.006, -5.775], [-3.846, -1.36, -3.846], [-7.693, -6.8, -3.846], [-7.693, 4.08, -3.846], [-3.846, -6.8, -3.846], [-7.693, -1.36, -3.846], [-5.77, -8.159, -3.846], [-5.77, -2.72, -3.846], [-9.616, -2.72, -3.846], [-1.923, -2.72, -3.846], [-5.77, 2.72, -3.846], [-5.77, -9.519, -1.923], [-5.77, -4.08, -1.923], [-9.616, -4.08, -1.923], [-1.923, -4.08, -1.923], [-5.77, 1.36, -1.923], [-3.846, -5.44, -1.923], [-3.846, 0.0, -1.923], [-7.693, 0.0, -1.923], [0.0, 0.0, -1.923], [-7.693, -5.44, -1.923], [-3.846, -6.8, 0.0], [-3.846, -1.36, 0.0], [-7.693, -1.36, 0.0], [-7.693, 4.08, 0.0], [-7.693, -6.8, 0.0], [-1.923, -2.72, 0.0], [-5.77, -8.159, 0.0], [-5.77, 2.72, 0.0], [-9.616, -2.72, 0.0], [-5.77, -2.72, 0.0], [-1.923, -4.08, 1.923], [-5.77, -9.519, 1.923], [-5.77, 1.36, 1.923], [-9.616, -4.08, 1.923], [-5.77, -4.08, 1.923], [0.0, 0.0, 1.923], [-3.846, -5.44, 1.923], [-7.693, -5.44, 1.923], [-7.693, 0.0, 1.923], [-3.846, 0.0, 1.923], [-7.693, 4.08, 3.846], [-3.846, -6.8, 3.846], [-7.693, -6.8, 3.846], [-7.693, -1.36, 3.846], [-3.846, -1.36, 3.846], [-9.616, -2.72, 3.846], [-1.923, -2.72, 3.846], [-5.77, -2.72, 3.846], [-5.77, 2.72, 3.846], [-5.77, -8.159, 3.846], [-9.621, -4.075, 5.787], [-1.914, -4.09, 5.763], [-5.759, -4.084, 5.764], [-5.771, 1.351, 5.739], [-5.766, -9.512, 5.792], [-7.689, -0.01, 5.768], [0.004, -0.003, 5.779], [-3.841, 0.004, 5.774], [-7.691, -5.435, 5.775], [-3.843, -5.452, 5.792], [-7.688, -1.392, 7.676], [-7.674, 4.078, 7.711], [-1.909, -2.718, 7.673], [-3.815, -1.379, 7.682], [-5.755, -2.728, 7.682], [-5.75, 2.699, 7.646], [-5.776, -8.14, 7.726], [-9.622, -2.716, 7.723], [-7.708, -6.789, 7.708], [-3.849, -6.782, 7.756], [-3.818, -10.792, 9.605], [-1.914, -4.107, 9.556], [-7.714, -0.01, 9.559], [-5.722, 1.224, 9.462], [-5.807, -4.088, 9.596], [-7.724, -5.41, 9.626], [-5.768, -9.502, 9.668], [-3.783, -0.089, 9.652], [-9.6, -3.987, 9.716], [-3.868, -5.432, 9.711], [-7.497, 3.939, 11.285], [-5.629, 2.601, 11.286], [-5.958, -2.595, 11.406], [-3.784, -1.684, 11.449], [-7.648, -6.86, 11.465], [-1.685, -2.948, 11.59], [-7.785, -1.028, 11.664], [-9.604, -2.627, 11.688], [-5.74, -8.178, 11.676], [-3.855, -6.696, 11.729], [-1.852, -0.058, 12.408], [-8.474, 0.888, 13.112], [-7.92, 3.338, 13.415], [-6.294, 1.575, 13.261], [-6.136, -2.946, 13.688], [-6.559, -0.661, 13.701], [-7.47, -6.523, 13.776], [-9.773, -3.562, 13.89], [-4.016, -5.594, 13.883], [-4.23, -1.257, 13.79], [-6.558, -8.939, 13.968], [-2.109, -2.889, 14.182], [-8.692, -1.003, 14.294], [-10.866, -5.736, 14.259], [-5.618, 3.282, 14.601], [-4.342, -9.313, 14.611], [-4.567, 0.816, 14.536], [-4.173, -3.428, 14.667], [-6.208, -4.888, 14.705], [-5.422, -7.178, 14.73], [-8.75, -5.296, 15.128], [-7.924, -2.892, 15.184], [-2.918, -7.319, 15.216], [-2.224, -4.874, 15.227], [-7.532, 1.616, 15.962], [-2.098, -0.335, 15.68], [-5.676, -1.777, 16.315], [-7.586, -7.49, 16.402], [-4.228, -5.495, 16.698], [-9.89, -3.82, 16.905], [-6.657, 4.32, 16.71], [-2.94, -2.933, 16.76], [-8.767, -1.037, 16.82], [-4.815, -8.31, 16.83], [-6.981, -4.594, 16.906], [-4.77, 0.774, 16.879], [-0.915, -2.143, 17.906], [-1.854, -4.613, 18.068], [-4.64, -10.568, 17.726], [-7.447, -2.582, 18.038], [-6.848, 0.042, 18.094], [-3.241, -0.838, 17.934], [-4.972, -3.544, 18.216], [-8.641, -5.76, 18.188], [-5.896, 2.533, 18.125], [-2.849, 1.627, 18.196], [-2.961, -7.203, 18.244], [-5.913, -6.58, 18.311], [-9.539, -3.736, 19.767], [-7.76, -7.461, 19.669], [-1.969, -0.102, 19.901], [-7.732, 1.736, 19.682], [-5.82, -1.86, 19.72], [-3.934, -5.502, 19.69], [-2.887, -2.79, 19.62], [-8.677, -0.994, 19.72], [-6.799, -4.61, 19.724], [-4.716, -8.407, 19.676], [-6.905, 4.504, 19.559], [-4.805, 0.746, 19.668], [-0.99, -1.927, 21.23], [-6.73, -0.089, 21.145], [-4.824, -3.641, 21.18], [-2.83, -7.466, 21.266], [-8.77, -5.688, 21.1], [-2.967, 1.766, 21.249], [-7.688, -2.764, 21.31], [-5.876, -6.546, 21.154], [-3.779, -10.109, 21.365], [-5.805, 2.668, 21.197], [-3.876, -1.004, 21.305], [-1.975, -4.621, 21.204], [-6.857, 4.367, 22.756], [-4.86, 0.853, 22.679], [-2.892, -2.881, 22.692], [-8.694, -1.049, 22.8], [-6.656, -4.623, 22.65], [-4.835, -8.213, 22.678], [-3.891, -5.554, 22.643], [-9.453, -3.914, 22.815], [-7.765, -7.278, 22.909], [-1.983, -0.059, 22.847], [-7.719, 1.645, 22.718], [-5.782, -1.828, 22.837]]}}, {"contact_face": "(111)", "contact_strains_percent": [4.9, 2.8], "area_angstrom2": 83.7, "formula": "Ga15Ni40Sc23Si110", "electron_barrier_eV": 0.43, "hole_barrier_eV": 0.69, "interface_energy_J_per_m2": -0.09, "rough_electron_barriers_at_the_semiconductors_upper_and_lower_faces_from_the_field_in_its_middle_eV": [0.56, 0.3], "depth_of_the_deepest_atom_whose_bonding_differs_from_the_bulks_angstrom": 4.0, "k_mesh": [4, 4, 1], "largest_force_eV_per_angstrom": 0.074, "relaxation_settled": true, "thickest_mixed_layer_angstrom": 2.8, "contact_atoms": 78, "contact_atoms_over_3.6_angstrom_from_the_semiconductors": 38, "structure_from_the_learned_potential": {"lattice_angstrom": [[-7.693, 0.0, 0.0], [-3.846, -10.879, 0.0], [2.562, 3.836, 38.663]], "species": ["Ga", "Ga", "Ga", "Ga", "Ga", "Ni", "Ni", "Ni", "Ni", "Sc", "Sc", "Sc", "Ni", "Sc", "Sc", "Si", "Ni", "Si", "Si", "Si", "Si", "Si", "Ni", "Ni", "Si", "Ni", "Ni", "Si", "Si", "Si", "Si", "Si", "Sc", "Si", "Si", "Si", "Si", "Si", "Si", "Si", "Si", "Si", "Si", "Si", "Si", "Si", "Si", "Si", "Si", "Si", "Si", "Si", "Si", "Si", "Si", "Si", "Si", "Si", "Si", "Si", "Si", "Si", "Si", "Si", "Si", "Si", "Si", "Si", "Si", "Si", "Si", "Si", "Si", "Si", "Si", "Si", "Si", "Si", "Si", "Si", "Si", "Si", "Si", "Si", "Si", "Si", "Si", "Si", "Si", "Si", "Si", "Si", "Si", "Si", "Si", "Si", "Si", "Si", "Si", "Si", "Si", "Si", "Si", "Si", "Si", "Si", "Si", "Si", "Si", "Si", "Si", "Si", "Si", "Si", "Si", "Si", "Si", "Si", "Si", "Si", "Si", "Si", "Sc", "Sc", "Si", "Ni", "Si", "Ni", "Si", "Si", "Si", "Si", "Si", "Sc", "Si", "Si", "Ni", "Ni", "Ni", "Sc", "Sc", "Sc", "Sc", "Ni", "Ni", "Ni", "Ni", "Ni", "Ga", "Ga", "Ga", "Ga", "Ga", "Ni", "Ni", "Ni", "Ni", "Ni", "Sc", "Sc", "Sc", "Sc", "Sc", "Ni", "Ni", "Ni", "Ni", "Ni", "Ga", "Ga", "Ga", "Ga", "Ga", "Ni", "Ni", "Ni", "Ni", "Ni", "Sc", "Sc", "Sc", "Sc", "Sc", "Ni", "Ni", "Ni", "Ni", "Ni"], "cartesian_positions_angstrom": [[-8.114, -7.965, -15.131], [-3.913, -10.451, -14.521], [-7.944, -3.763, -14.64], [-4.248, -6.132, -14.702], [-4.323, -1.662, -14.2], [-6.764, -1.803, -13.578], [-3.115, -4.371, -13.396], [-6.82, -6.554, -13.713], [-2.746, -7.964, -13.553], [-5.444, -8.567, -13.1], [-5.685, -4.259, -12.838], [-1.74, -1.929, -12.718], [-7.394, -10.698, -12.594], [-8.772, -5.548, -12.389], [-10.13, -10.485, -12.008], [-8.296, -8.509, -12.804], [-4.653, -1.907, -11.676], [-3.722, -6.409, -12.117], [-6.971, -2.246, -11.325], [-3.332, -3.79, -11.23], [-6.436, -6.644, -11.301], [-5.665, -10.463, -11.146], [-9.7, -7.705, -11.134], [-7.109, -4.451, -10.576], [-4.025, -0.323, -10.178], [-7.27, -8.849, -10.753], [-4.7, -5.447, -10.203], [-5.294, -3.255, -9.892], [-0.058, -0.416, -9.857], [-1.437, -3.926, -9.819], [-2.417, -6.103, -9.557], [-9.347, -9.359, -9.629], [-4.339, -8.314, -10.044], [-6.613, -5.636, -8.808], [-10.094, -8.535, -7.574], [-3.697, -1.21, -7.886], [-4.443, -6.141, -7.946], [-6.96, -8.091, -8.731], [-1.856, -2.714, -7.807], [-7.65, -1.362, -7.71], [-5.62, -2.533, -7.685], [-8.543, -6.703, -7.682], [-4.896, -8.384, -7.492], [-9.568, -9.664, -5.657], [-5.641, -9.562, -5.661], [-5.819, -4.032, -5.831], [-1.958, -4.001, -5.813], [-7.796, -5.439, -5.804], [-3.879, -5.34, -5.789], [-3.725, 0.002, -5.846], [0.054, -0.086, -5.733], [-7.693, -6.8, -3.846], [-3.846, -6.8, -3.846], [-3.846, -1.36, -3.846], [-7.693, -1.36, -3.846], [-5.77, -2.72, -3.846], [-1.923, -2.72, -3.846], [-5.77, -8.159, -3.846], [-9.616, -8.159, -3.846], [-5.77, -4.08, -1.923], [-1.923, -4.08, -1.923], [-5.77, -9.519, -1.923], [-9.616, -9.519, -1.923], [-3.846, 0.0, -1.923], [0.0, 0.0, -1.923], [-3.846, -5.44, -1.923], [-7.693, -5.44, -1.923], [-3.846, -1.36, 0.0], [-7.693, -1.36, 0.0], [-3.846, -6.8, 0.0], [-7.693, -6.8, 0.0], [-5.77, -8.159, 0.0], [-9.616, -8.159, 0.0], [-1.923, -2.72, 0.0], [-5.77, -2.72, 0.0], [-5.77, -9.519, 1.923], [-9.616, -9.519, 1.923], [-1.923, -4.08, 1.923], [-5.77, -4.08, 1.923], [-3.846, -5.44, 1.923], [-7.693, -5.44, 1.923], [0.0, 0.0, 1.923], [-3.846, 0.0, 1.923], [-3.846, -6.8, 3.846], [-7.693, -6.8, 3.846], [-7.693, -1.36, 3.846], [-3.846, -1.36, 3.846], [-1.923, -2.72, 3.846], [-5.77, -2.72, 3.846], [-9.616, -8.159, 3.846], [-5.77, -8.159, 3.846], [-1.923, -4.091, 5.745], [-5.77, -4.084, 5.788], [-9.623, -9.502, 5.782], [-5.774, -9.528, 5.77], [0.003, 0.004, 5.763], [-3.862, 0.005, 5.763], [-7.69, -5.448, 5.789], [-3.851, -5.447, 5.778], [-1.913, -2.724, 7.648], [-3.864, -1.395, 7.662], [-9.61, -8.129, 7.703], [-7.681, -6.783, 7.744], [-5.792, -8.166, 7.688], [-7.673, -1.37, 7.67], [-3.877, -6.799, 7.716], [-5.791, -2.755, 7.748], [-1.892, -4.207, 9.451], [-7.715, -10.863, 9.545], [-5.742, -9.575, 9.58], [-3.923, -5.378, 9.611], [-11.491, -10.89, 9.584], [-9.608, -9.426, 9.675], [-7.732, -5.603, 9.792], [-5.906, -4.087, 9.73], [-9.474, -7.908, 11.584], [-1.889, -2.857, 11.308], [-3.872, -1.521, 11.345], [-3.819, -6.763, 11.49], [-5.373, -8.467, 11.611], [-7.884, -1.161, 11.614], [-5.838, -2.748, 11.758], [-7.622, -9.626, 12.233], [-7.173, -6.321, 12.478], [-10.336, -9.681, 13.004], [-3.444, -3.164, 13.068], [-9.285, -4.453, 13.143], [-4.826, -10.26, 13.047], [-2.68, -0.91, 13.294], [-4.431, -6.149, 13.672], [-5.546, -3.869, 13.986], [-5.666, -8.42, 14.226], [-8.865, -6.282, 14.614], [-7.029, -1.352, 14.241], [-8.794, -10.414, 14.67], [-1.871, -2.504, 14.87], [-7.822, -4.053, 14.822], [-7.822, -8.312, 14.943], [-4.166, -1.829, 14.958], [-10.722, -8.485, 15.569], [-3.242, -4.634, 15.696], [-6.236, -6.124, 15.739], [-6.277, -10.761, 15.78], [-5.88, -3.246, 16.177], [-8.057, -2.002, 16.44], [-5.473, -8.5, 16.66], [-5.846, -0.654, 16.416], [-9.143, -6.604, 16.791], [-7.88, -8.627, 17.434], [-7.93, -4.4, 17.36], [-11.705, -10.649, 17.531], [-3.975, -2.066, 17.366], [-3.92, -6.64, 17.655], [-2.736, 0.143, 18.345], [-10.37, -8.625, 18.312], [-6.626, -6.575, 18.294], [-2.564, -4.543, 18.259], [-6.53, -2.122, 18.3], [-1.434, -2.12, 18.929], [-5.298, 0.036, 19.04], [-5.284, -8.659, 19.231], [-9.072, -6.52, 19.359], [-5.228, -4.336, 18.682], [-7.813, -8.768, 19.909], [-4.033, -6.475, 20.164], [-7.631, -4.269, 19.818], [-3.994, -2.143, 19.809], [-7.838, 0.008, 20.034], [-2.724, 0.049, 20.821], [-10.495, -8.66, 20.855], [-6.452, -6.429, 20.775], [-2.807, -4.237, 20.65], [-6.645, -2.11, 20.823], [-1.524, -2.115, 21.495], [-5.338, 0.201, 21.589], [-5.282, -8.66, 21.804], [-9.792, -6.402, 21.862], [-5.305, -4.244, 21.219], [-8.053, -4.424, 22.406], [-4.123, -2.007, 22.393], [-7.936, 0.065, 22.64], [-7.844, -8.499, 22.44], [-4.28, -6.578, 22.972], [-2.838, 0.212, 23.31], [-10.267, -8.643, 23.338], [-6.617, -6.311, 24.285], [-2.974, -4.221, 23.05], [-6.774, -2.037, 23.632]]}, "structure_relaxed_in_r2scan": {"lattice_angstrom": [[-7.693, 0.0, 0.0], [-3.846, -10.879, 0.0], [2.374, 3.906, 38.643]], "species": ["Ga", "Ga", "Ga", "Ga", "Ga", "Ni", "Ni", "Ni", "Ni", "Sc", "Sc", "Sc", "Ni", "Sc", "Sc", "Si", "Ni", "Si", "Si", "Si", "Si", "Si", "Ni", "Ni", "Si", "Ni", "Ni", "Si", "Si", "Si", "Si", "Si", "Sc", "Si", "Si", "Si", "Si", "Si", "Si", "Si", "Si", "Si", "Si", "Si", "Si", "Si", "Si", "Si", "Si", "Si", "Si", "Si", "Si", "Si", "Si", "Si", "Si", "Si", "Si", "Si", "Si", "Si", "Si", "Si", "Si", "Si", "Si", "Si", "Si", "Si", "Si", "Si", "Si", "Si", "Si", "Si", "Si", "Si", "Si", "Si", "Si", "Si", "Si", "Si", "Si", "Si", "Si", "Si", "Si", "Si", "Si", "Si", "Si", "Si", "Si", "Si", "Si", "Si", "Si", "Si", "Si", "Si", "Si", "Si", "Si", "Si", "Si", "Si", "Si", "Si", "Si", "Si", "Si", "Si", "Si", "Si", "Si", "Si", "Si", "Si", "Si", "Si", "Sc", "Sc", "Si", "Ni", "Si", "Ni", "Si", "Si", "Si", "Si", "Si", "Sc", "Si", "Si", "Ni", "Ni", "Ni", "Sc", "Sc", "Sc", "Sc", "Ni", "Ni", "Ni", "Ni", "Ni", "Ga", "Ga", "Ga", "Ga", "Ga", "Ni", "Ni", "Ni", "Ni", "Ni", "Sc", "Sc", "Sc", "Sc", "Sc", "Ni", "Ni", "Ni", "Ni", "Ni", "Ga", "Ga", "Ga", "Ga", "Ga", "Ni", "Ni", "Ni", "Ni", "Ni", "Sc", "Sc", "Sc", "Sc", "Sc", "Ni", "Ni", "Ni", "Ni", "Ni"], "cartesian_positions_angstrom": [[-7.854, -8.099, -15.173], [-3.872, -10.394, -14.518], [-7.884, -3.886, -14.57], [-4.173, -6.172, -14.71], [-4.382, -1.658, -14.185], [-6.809, -1.832, -13.565], [-3.164, -4.411, -13.394], [-7.038, -6.458, -13.684], [-2.961, -8.156, -13.519], [-5.602, -8.532, -13.111], [-5.69, -4.297, -12.807], [-1.781, -1.925, -12.802], [-7.441, -10.699, -12.587], [-8.841, -5.492, -12.33], [-10.139, -10.514, -11.995], [-8.402, -8.477, -12.849], [-4.729, -1.915, -11.665], [-3.75, -6.446, -12.154], [-7.047, -2.261, -11.329], [-3.37, -3.734, -11.24], [-6.512, -6.607, -11.288], [-5.71, -10.457, -11.157], [-9.763, -7.698, -11.163], [-7.174, -4.447, -10.534], [-4.044, -0.314, -10.209], [-7.302, -8.811, -10.796], [-4.69, -5.458, -10.247], [-5.356, -3.278, -9.916], [-0.105, -0.397, -9.859], [-1.501, -3.88, -9.826], [-2.416, -6.088, -9.602], [-9.358, -9.354, -9.674], [-4.396, -8.306, -10.065], [-6.596, -5.642, -8.812], [-10.054, -8.606, -7.604], [-3.708, -1.176, -7.896], [-4.452, -6.131, -7.948], [-6.938, -8.126, -8.764], [-1.881, -2.7, -7.79], [-7.654, -1.36, -7.724], [-5.605, -2.536, -7.704], [-8.546, -6.732, -7.685], [-4.853, -8.402, -7.491], [-9.56, -9.675, -5.641], [-5.647, -9.551, -5.66], [-5.817, -4.029, -5.835], [-1.961, -4.006, -5.808], [-7.788, -5.441, -5.809], [-3.88, -5.351, -5.783], [-3.72, -0.004, -5.837], [0.05, -0.087, -5.737], [-7.693, -6.8, -3.846], [-3.846, -6.8, -3.846], [-3.846, -1.36, -3.846], [-7.693, -1.36, -3.846], [-5.77, -2.72, -3.846], [-1.923, -2.72, -3.846], [-5.77, -8.159, -3.846], [-9.616, -8.159, -3.846], [-5.77, -4.08, -1.923], [-1.923, -4.08, -1.923], [-5.77, -9.519, -1.923], [-9.616, -9.519, -1.923], [-3.846, 0.0, -1.923], [0.0, 0.0, -1.923], [-3.846, -5.44, -1.923], [-7.693, -5.44, -1.923], [-3.846, -1.36, 0.0], [-7.693, -1.36, 0.0], [-3.846, -6.8, 0.0], [-7.693, -6.8, 0.0], [-5.77, -8.159, 0.0], [-9.616, -8.159, 0.0], [-1.923, -2.72, 0.0], [-5.77, -2.72, 0.0], [-5.77, -9.519, 1.923], [-9.616, -9.519, 1.923], [-1.923, -4.08, 1.923], [-5.77, -4.08, 1.923], [-3.846, -5.44, 1.923], [-7.693, -5.44, 1.923], [0.0, 0.0, 1.923], [-3.846, 0.0, 1.923], [-3.846, -6.8, 3.846], [-7.693, -6.8, 3.846], [-7.693, -1.36, 3.846], [-3.846, -1.36, 3.846], [-1.923, -2.72, 3.846], [-5.77, -2.72, 3.846], [-9.616, -8.159, 3.846], [-5.77, -8.159, 3.846], [-1.927, -4.083, 5.752], [-5.775, -4.08, 5.788], [-9.629, -9.495, 5.787], [-5.78, -9.522, 5.778], [-0.002, 0.011, 5.76], [-3.867, 0.01, 5.763], [-7.694, -5.449, 5.796], [-3.856, -5.444, 5.774], [-1.916, -2.712, 7.657], [-3.866, -1.377, 7.67], [-9.615, -8.124, 7.715], [-7.688, -6.775, 7.756], [-5.8, -8.16, 7.703], [-7.678, -1.352, 7.669], [-3.886, -6.791, 7.71], [-5.794, -2.736, 7.741], [-1.896, -4.202, 9.458], [-7.699, -10.848, 9.561], [-5.721, -9.534, 9.625], [-3.941, -5.364, 9.591], [-11.49, -10.875, 9.583], [-9.616, -9.406, 9.699], [-7.736, -5.599, 9.805], [-5.932, -4.06, 9.716], [-9.483, -7.857, 11.588], [-1.909, -2.844, 11.3], [-3.907, -1.533, 11.354], [-3.834, -6.719, 11.491], [-5.392, -8.425, 11.7], [-7.94, -1.157, 11.588], [-5.931, -2.671, 11.711], [-7.663, -9.623, 12.198], [-7.124, -6.328, 12.488], [-10.348, -9.615, 13.09], [-3.351, -3.227, 13.101], [-9.223, -4.538, 13.122], [-4.838, -10.306, 13.059], [-2.805, -0.877, 13.348], [-4.02, -5.575, 13.534], [-5.584, -3.753, 13.914], [-5.713, -8.489, 14.211], [-8.784, -6.262, 14.72], [-6.976, -1.305, 14.255], [-8.722, -10.427, 14.662], [-1.814, -2.479, 14.818], [-7.806, -4.074, 14.822], [-7.834, -8.303, 14.987], [-4.132, -1.861, 14.998], [-10.696, -8.636, 15.686], [-3.105, -4.537, 15.832], [-6.032, -6.082, 15.593], [-6.243, -10.801, 15.843], [-5.854, -3.229, 16.16], [-8.035, -2.011, 16.451], [-5.525, -8.453, 16.569], [-5.808, -0.575, 16.46], [-9.103, -6.732, 16.834], [-7.886, -8.764, 17.466], [-7.849, -4.484, 17.316], [-11.672, -10.727, 17.599], [-3.982, -2.034, 17.384], [-3.85, -6.713, 17.605], [-2.71, 0.018, 18.393], [-10.267, -8.691, 18.383], [-6.583, -6.628, 18.176], [-2.471, -4.642, 18.296], [-6.479, -2.19, 18.317], [-1.359, -2.22, 18.927], [-5.285, -0.053, 19.162], [-5.254, -8.701, 19.157], [-8.997, -6.581, 19.419], [-5.147, -4.405, 18.58], [-7.726, -8.811, 19.922], [-4.001, -6.485, 20.077], [-7.516, -4.341, 19.75], [-3.882, -2.221, 19.768], [-7.872, -0.006, 20.079], [-2.731, 0.019, 20.85], [-10.565, -8.661, 20.878], [-6.386, -6.463, 20.67], [-2.784, -4.266, 20.653], [-6.737, -2.141, 20.844], [-1.578, -2.141, 21.525], [-5.332, 0.33, 21.696], [-5.399, -8.725, 21.73], [-9.88, -6.413, 21.832], [-5.287, -4.235, 21.133], [-8.03, -4.464, 22.349], [-4.214, -1.982, 22.354], [-8.013, 0.089, 22.671], [-7.906, -8.357, 22.418], [-4.376, -6.662, 22.915], [-2.96, 0.26, 23.303], [-10.268, -8.615, 23.323], [-6.747, -6.219, 24.234], [-2.94, -4.253, 23.051], [-6.907, -2.135, 23.528]]}}], "notes_on_the_results": {"notes": ["in all of its cells the two crystals have mixed, so the interface isn't abrupt: the barrier there is that of the mixed layer found, and not of the contact's own crystal and face, and the interface energy includes the heat of that reaction, as far as this thin cell and short search let it go", "the search could add or remove atoms at the chemical potentials given, as if from a reservoir, and the interface energy includes what that gained; had the two crystals been their only source, with pure elements left over, the same cells would give 0.56 J/m², or less if those elements reacted in turn"]}, "run_times": ["structure search with the learned potential PET-MAD, 3 runs (188 to 250 atoms): 913 to 1,111 s each on 16 vCPUs (AMD EPYC).", "r²SCAN relaxation in our DFT code, 2 runs (188 to 250 atoms): 378 to 511 s each on 16 vCPUs (AMD EPYC).", "r²SCAN single point in our DFT code (250 atoms): 717 s on 60 vCPUs (AMD EPYC).", "r²SCAN single point in our DFT code (188 atoms): 343 s on 16 vCPUs (AMD EPYC)."]}